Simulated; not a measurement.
{"formula": "K2MnHf3S8", "space_group": "R3m", "property": "electric field gradients and quadrupole couplings", "method": {"name": "r²SCAN+rVV10", "program": "dft", "known_error": "In our tests on 74 crystals, none a known magnet or with a U, 83 quadrupole couplings lay typically 10% from the measured ones, but small ones can be far off, and in four salts with nearly degenerate d orbitals Fe's Mössbauer splittings were mostly 1.6 to 3 times too large."}, "notes": ["The gradients are for atoms at rest. Vzz is the tensor's principal value of largest size. A coupling is the size of eQVzz/h, for the isotope's tabulated quadrupole moment Q (Stone, IAEA, INDC(NDS)-0833, 2021). A site's number counts its element's sites in the structure's order.", "Spin–orbit coupling is left out, which can move the gradients at and beside Hf. In our tests it moved some heavy elements' by next to nothing, and Bi's in Bi₂Se₃ by over half.", "The gradients are those of the magnetic state, whose order, uneven filling of the orbitals or slight distortion can give a site a gradient or an asymmetry that the structure's symmetry forbids. Where it makes a site's atoms differ, the largest is given. An NQR line leaves out the hyperfine field of that order, which would split it.", "The remaining notes are on the crystal's structure and ground state.", "Without a U, the gap in r²SCAN+rVV10 of a compound with moments on an open d shell can be several times too narrow.", "r²SCAN+rVV10 can choose the wrong magnetic order, or give one to a crystal that really has none."], "values": {"sites": {"K1": {"Vzz_1e21_V_per_m2": -2.3, "asymmetry": 0.0, "isotope": "39K", "quadrupole_coupling_size_MHz": 3.35, "highest_NQR_line_MHz": 1.67}, "K2": {"Vzz_1e21_V_per_m2": -3.61, "asymmetry": 0.0, "isotope": "39K", "quadrupole_coupling_size_MHz": 5.27, "highest_NQR_line_MHz": 2.63}, "Mn": {"Vzz_1e21_V_per_m2": 0.65, "asymmetry": 0.02, "Vzz_axis": "along c", "isotope": "55Mn", "quadrupole_coupling_size_MHz": 5.18, "highest_NQR_line_MHz": 1.56}, "Hf": {"Vzz_1e21_V_per_m2": 6.49, "asymmetry": 0.22, "isotope": "177Hf", "quadrupole_coupling_size_MHz": 529, "highest_NQR_line_MHz": 113}, "S1": {"Vzz_1e21_V_per_m2": -1.77, "asymmetry": 0.0, "isotope": "33S", "quadrupole_coupling_size_MHz": 2.97, "highest_NQR_line_MHz": 1.48}, "S2": {"Vzz_1e21_V_per_m2": -0.71, "asymmetry": 0.01, "isotope": "33S", "quadrupole_coupling_size_MHz": 1.19, "highest_NQR_line_MHz": 0.596}, "S3": {"Vzz_1e21_V_per_m2": -0.87, "asymmetry": 0.11, "isotope": "33S", "quadrupole_coupling_size_MHz": 1.45, "highest_NQR_line_MHz": 0.729}, "S4": {"Vzz_1e21_V_per_m2": 0.28, "asymmetry": 0.78, "isotope": "33S", "quadrupole_coupling_size_MHz": 0.469, "highest_NQR_line_MHz": 0.257}}}, "structure": {"cell": {"a": 7.359, "c": 23.472}, "sites": [["K", "3a", 0, 0, 0], ["K", "3a", 0, 0, 0.3487], ["Mn", "3a", 0, 0, 0.5043], ["Hf", "9b", 0.1642, 0.8358, 0.8322], ["S", "3a", 0, 0, 0.2242], ["S", "3a", 0, 0, 0.7695], ["S", "9b", 0.164, 0.836, 0.1059], ["S", "9b", 0.1706, 0.8294, 0.5606]], "relaxed_in": "r²SCAN+rVV10", "starting_structure": "a calculated one from the Alexandria database"}, "ground_state": {"method": "r²SCAN+rVV10", "program": "dft", "energy_above_hull_meV_per_atom": 18, "magnetic_order": "antiferromagnetic"}, "notes_on_the_results": {"notes": ["By Löwdin's projections, Mn's d orbitals hold 5.35 electrons, and dxy + dx²−y² − (dxz + dyz)/2 − dz² is +0.03, with z along the axis of Vzz. These counts move charge from anions to cations, so they compare only between sites with like neighbours, and to about 0.03 electron. A positive imbalance makes Vzz more positive, but uneven p orbitals, which aren't counted, often outweigh it."]}, "run_times": {"this_property": ["r²SCAN+rVV10 single point with electric field gradients (28 atoms, 64 k-points, spin-polarised): 93 s on 16 vCPUs (Intel Xeon).", "r²SCAN+rVV10 single point (28 atoms, 64 k-points, spin-polarised): 2.1 min on 16 vCPUs (Intel Xeon).", "Together these used 59 vCPU-minutes."]}}